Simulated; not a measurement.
{"series": "Ions by the loss of NH2 from Sc(NH2)ₙ, in the gas", "what_changes": "the number of NH2 ligands, n", "about": "These values are gathered from the members' own records, and the series may have further members that aren't given here. A pair of members is compared in the methods that have both. The methods disagree on it if two put it in opposite orders, each by more than any stated margin, and it's otherwise too close to tell if one is within that margin. Signs are counted likewise. A percentage is null where the mean size is within the margin. Agreement between methods doesn't show that they're right.", "quantities": [{"quantity": "the threshold at 0 K of dissociative attachment, with the electron on what is lost, in eV", "methods_and_checks": ["A threshold is the least energy that an electron has to bring for the parts at rest, with no barrier or resonance calculated, and a negative one means that the step gives out energy. Single points in PySCF, in a triple-zeta basis with diffuse functions (quadruple zeta for CCSD(T)), on ωB97X-D3(BJ) structures, with a shared spin–orbit shift and, unless the value is vertical, zero-point energy. A member may never have been made. Each ion has the lowest form that any start reached. Other isomers weren't searched for, and may lie lower. Thresholds of attachment aren't checked against measurements."], "members": [{"member": "e⁻ + Sc(NH2) → Sc + NH2⁻", "note": "In the reference determinant of CCSD(T), Sc(NH2) is a mixture of spins (⟨S²⟩ is 0.28, against 0.00 for a pure singlet), which makes CCSD(T) and B2GP-PLYP-D3(BJ) less sure.", "ωB97M-V": 2.91, "PBE0-D3(BJ)": 3.09, "r²SCAN-D4": 3.27, "B2GP-PLYP-D3(BJ)": 2.92, "CCSD(T)": 3.07}, {"member": "e⁻ + Sc(NH2)2 → Sc(NH2) + NH2⁻", "note": "In the reference determinant of CCSD(T), Sc(NH2) is a mixture of spins (⟨S²⟩ is 0.28, against 0.00 for a pure singlet), which makes CCSD(T) and B2GP-PLYP-D3(BJ) less sure.", "ωB97M-V": 3.12, "PBE0-D3(BJ)": 3.38, "r²SCAN-D4": 3.38, "B2GP-PLYP-D3(BJ)": 3.3, "CCSD(T)": 3.12}, {"member": "e⁻ + Sc(NH2)3 → Sc(NH2)2 + NH2⁻", "ωB97M-V": 3.72, "PBE0-D3(BJ)": 3.68, "r²SCAN-D4": 3.69, "B2GP-PLYP-D3(BJ)": 3.72, "CCSD(T)": 3.72}], "agreement": {"margin": 0.05, "all methods": {"on_each_member's_sign": {"agree": 3, "disagree": 0}, "on_each_pair's_order": {"agree": 2, "disagree": 0, "too_close_to_tell": 1}}, "PBE0-D3(BJ) against ωB97M-V": {"on_each_member's_sign": {"agree": 3, "disagree": 0}, "on_each_pair's_order": {"agree": 3, "disagree": 0}, "mean_difference": 0.133, "mean_absolute_difference_as_percent_of_the_mean_size": 4.9, "mean_absolute_difference_in_changes_between_members_as_percent_of_their_mean_size": 37.0}, "r²SCAN-D4 against ωB97M-V": {"on_each_member's_sign": {"agree": 3, "disagree": 0}, "on_each_pair's_order": {"agree": 3, "disagree": 0}, "mean_difference": 0.197, "mean_absolute_difference_as_percent_of_the_mean_size": 6.7, "mean_absolute_difference_in_changes_between_members_as_percent_of_their_mean_size": 48.1}, "B2GP-PLYP-D3(BJ) against ωB97M-V": {"on_each_member's_sign": {"agree": 3, "disagree": 0}, "on_each_pair's_order": {"agree": 3, "disagree": 0}, "mean_difference": 0.0633, "mean_absolute_difference_as_percent_of_the_mean_size": 1.9, "mean_absolute_difference_in_changes_between_members_as_percent_of_their_mean_size": 22.2}, "CCSD(T) against ωB97M-V": {"on_each_member's_sign": {"agree": 3, "disagree": 0}, "on_each_pair's_order": {"agree": 2, "disagree": 0, "too_close_to_tell": 1}, "mean_difference": 0.0533, "mean_absolute_difference_as_percent_of_the_mean_size": 1.6, "mean_absolute_difference_in_changes_between_members_as_percent_of_their_mean_size": 19.8}}}, {"quantity": "the threshold at 0 K of dissociative ionisation, in eV", "methods_and_checks": ["A threshold is the least energy that an electron has to bring for the parts at rest, with no barrier or resonance calculated, and a negative one means that the step gives out energy. Single points in PySCF, in a triple-zeta basis with diffuse functions (quadruple zeta for CCSD(T)), on ωB97X-D3(BJ) structures, with a shared spin–orbit shift and, unless the value is vertical, zero-point energy. A member may never have been made. Each ion has the lowest form that any start reached. Other isomers weren't searched for, and may lie lower. The check that follows covers only the members that are marked as within it. On 16 measured thresholds of dissociative ionisation (of halomethanes, three hydrides and three carbonyls), ωB97M-V is off by a mean of 0.25 eV (2.1%), which passes the limit of 3% that was set beforehand, as do its trends."], "members": [{"member": "e⁻ + Sc(NH2) → Sc⁺ + NH2 + 2 e⁻", "note": "In the reference determinant of CCSD(T), Sc(NH2) is a mixture of spins (⟨S²⟩ is 0.28, against 0.00 for a pure singlet), which makes CCSD(T) and B2GP-PLYP-D3(BJ) less sure. In r²SCAN-D4, Sc⁺ slid away from the electronic state that it started in.", "ωB97M-V": 10.05, "PBE0-D3(BJ)": 9.97, "r²SCAN-D4": 9.93, "B2GP-PLYP-D3(BJ)": 10.03, "CCSD(T)": 10.35}, {"member": "e⁻ + Sc(NH2)2 → Sc(NH2)⁺ + NH2 + 2 e⁻", "note": "ωB97M-V is 0.48 eV from CCSD(T) for this value, so the main value is unsure.", "ωB97M-V": 9.85, "PBE0-D3(BJ)": 9.88, "r²SCAN-D4": 9.78, "B2GP-PLYP-D3(BJ)": 10.14, "CCSD(T)": 10.33}, {"member": "e⁻ + Sc(NH2)3 → Sc(NH2)2⁺ + NH2 + 2 e⁻", "ωB97M-V": 10.1, "PBE0-D3(BJ)": 9.96, "r²SCAN-D4": 9.85, "B2GP-PLYP-D3(BJ)": 10.17, "CCSD(T)": 10.3}], "agreement": {"margin": 0.05, "all methods": {"on_each_member's_sign": {"agree": 3, "disagree": 0}, "on_each_pair's_order": {"agree": 0, "disagree": 2, "too_close_to_tell": 1}}, "PBE0-D3(BJ) against ωB97M-V": {"on_each_member's_sign": {"agree": 3, "disagree": 0}, "on_each_pair's_order": {"agree": 2, "disagree": 0, "too_close_to_tell": 1}, "mean_difference": -0.0633, "mean_absolute_difference_as_percent_of_the_mean_size": 0.8, "mean_absolute_difference_in_changes_between_members_as_percent_of_their_mean_size": 68.0}, "r²SCAN-D4 against ωB97M-V": {"on_each_member's_sign": {"agree": 3, "disagree": 0}, "on_each_pair's_order": {"agree": 2, "disagree": 0, "too_close_to_tell": 1}, "mean_difference": -0.147, "mean_absolute_difference_as_percent_of_the_mean_size": 1.5, "mean_absolute_difference_in_changes_between_members_as_percent_of_their_mean_size": 72.0}, "B2GP-PLYP-D3(BJ) against ωB97M-V": {"on_each_member's_sign": {"agree": 3, "disagree": 0}, "on_each_pair's_order": {"agree": 0, "disagree": 1, "too_close_to_tell": 2}, "mean_difference": 0.113, "mean_absolute_difference_as_percent_of_the_mean_size": 1.3, "mean_absolute_difference_in_changes_between_members_as_percent_of_their_mean_size": 124.0}, "CCSD(T) against ωB97M-V": {"on_each_member's_sign": {"agree": 3, "disagree": 0}, "on_each_pair's_order": {"agree": 0, "disagree": 0, "too_close_to_tell": 3}, "mean_difference": 0.327, "mean_absolute_difference_as_percent_of_the_mean_size": 3.3, "mean_absolute_difference_in_changes_between_members_as_percent_of_their_mean_size": 112.0}}}, {"quantity": "the threshold at 0 K of dissociative attachment, with the electron on what remains, in eV", "methods_and_checks": ["A threshold is the least energy that an electron has to bring for the parts at rest, with no barrier or resonance calculated, and a negative one means that the step gives out energy. Single points in PySCF, in a triple-zeta basis with diffuse functions (quadruple zeta for CCSD(T)), on ωB97X-D3(BJ) structures, with a shared spin–orbit shift and, unless the value is vertical, zero-point energy. A member may never have been made. Each ion has the lowest form that any start reached. Other isomers weren't searched for, and may lie lower. Thresholds of attachment aren't checked against measurements."], "members": [{"member": "e⁻ + Sc(NH2)2 → Sc(NH2)⁻ + NH2", "ωB97M-V": 3.36, "PBE0-D3(BJ)": 3.39, "r²SCAN-D4": 3.41, "B2GP-PLYP-D3(BJ)": 3.54, "CCSD(T)": 3.48}, {"member": "e⁻ + Sc(NH2)3 → Sc(NH2)2⁻ + NH2", "ωB97M-V": 3.76, "PBE0-D3(BJ)": 3.68, "r²SCAN-D4": 3.75, "B2GP-PLYP-D3(BJ)": 3.73, "CCSD(T)": 3.62}], "agreement": {"margin": 0.05, "all methods": {"on_each_member's_sign": {"agree": 2, "disagree": 0}, "on_each_pair's_order": {"agree": 1, "disagree": 0}}, "PBE0-D3(BJ) against ωB97M-V": {"on_each_member's_sign": {"agree": 2, "disagree": 0}, "on_each_pair's_order": {"agree": 1, "disagree": 0}, "mean_difference": -0.025, "mean_absolute_difference_as_percent_of_the_mean_size": 1.5, "mean_absolute_difference_in_changes_between_members_as_percent_of_their_mean_size": 27.5}, "r²SCAN-D4 against ωB97M-V": {"on_each_member's_sign": {"agree": 2, "disagree": 0}, "on_each_pair's_order": {"agree": 1, "disagree": 0}, "mean_difference": 0.02, "mean_absolute_difference_as_percent_of_the_mean_size": 0.8, "mean_absolute_difference_in_changes_between_members_as_percent_of_their_mean_size": 15.0}, "B2GP-PLYP-D3(BJ) against ωB97M-V": {"on_each_member's_sign": {"agree": 2, "disagree": 0}, "on_each_pair's_order": {"agree": 1, "disagree": 0}, "mean_difference": 0.075, "mean_absolute_difference_as_percent_of_the_mean_size": 2.9, "mean_absolute_difference_in_changes_between_members_as_percent_of_their_mean_size": 52.5}, "CCSD(T) against ωB97M-V": {"on_each_member's_sign": {"agree": 2, "disagree": 0}, "on_each_pair's_order": {"agree": 1, "disagree": 0}, "mean_difference": -0.01, "mean_absolute_difference_as_percent_of_the_mean_size": 3.7, "mean_absolute_difference_in_changes_between_members_as_percent_of_their_mean_size": 65.0}}}]}